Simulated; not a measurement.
{"formula": "MgZrO3", "space_group": "R-3", "property": "lattice thermal conductivity", "of": {"temperature_K": 600}, "method": {"name": "the phonons' Boltzmann equation with three-phonon, four-phonon and isotope scattering, and wave-like tunnelling between branches, on forces from r²SCAN", "program": "The DFT code, phono3py 4.13 and FourPhonon 1.3, with our own scripts for the force constants", "known_error": "In our test of r²SCAN near 300 K on 7 crystals with such strongly damped phonons, it was typically a factor of 1.4 from the measured value, and mostly too low."}, "notes": ["The crystal is taken as perfectly ordered, and any mixing of its elements on one kind of site, as in a solid solution, would usually lower the conductivity, and greatly if their masses differ widely.", "The conductivity is a mean over directions, for the perfect lattice as it is at 0 K, whether or not that survives to this temperature.", "The force constants were fitted to the forces in 142 randomly displaced supercells, with Born charges found by perturbation theory with r²SCAN.", "The strongest bonds set the cubic forces' share, which says little of a loosely held atom.", "The carriers' medians are weighted by the heat that each mode carries, and that of the free path needn't be the product of the other two. These medians follow whichever modes still carry the heat, so more scattering can raise them.", "Branches are counted from the lowest at each wavevector.", "The phonons' mesh has 1,089 wavevectors, and a listed mode's share of the heat is that of all its equivalent wavevectors together. The modes nearest Γ also stand for the longer waves that the mesh misses, so their shares, and those of the lowest frequencies, depend on the mesh.", "Tunnelling between branches is in the conductivity, and is left out of the shares of the heat and of the medians.", "Wavevectors q are in the reciprocal axes of the conventional cell.", "The remaining notes are on the crystal's structure and ground state.", "The gap in r²SCAN is typically 20 to 30% too narrow, by our tests."], "caution": "Some of these results are doubtful; see the notes after them.", "values": {"conductivity_W_per_m_K": 4.3, "conductivity_by_axis_W_per_m_K": {"a": 4.3, "b": 4.3, "c": 4.2}, "isotopically_pure_conductivity_W_per_m_K": 4.3, "conductivity_in_100_nm_grains_W_per_m_K": 3.3, "conductivity_by_axis_within_one_100_nm_grain_W_per_m_K": {"a": 3.3, "b": 3.3, "c": 3.1}, "frequency_below_which_heat_is_carried_in_100_nm_grains_cm-1": {"50%": 95, "90%": 307}, "percent_of_heat_by_the_lowest_three_branches_in_100_nm_grains": 74, "lattice_thermal_diffusivity_mm2_per_s": 1.3, "isochoric_heat_capacity_MJ_per_m3_K": 3.31, "heat_carriers": {"median_free_path_nm": 23, "median_speed_km_per_s": 3.9, "median_lifetime_ps": 4.8, "percent_of_heat_capacity_that_carries_half_the_heat": 0.46}, "frequency_below_which_heat_is_carried_cm-1": {"50%": 73, "90%": 257}, "percent_of_heat_by_frequency_cm-1": {"0 to 50": 24, "50 to 100": 43, "100 to 150": 14, "150 to 200": 4, "200 to 250": 4, "250 to 300": 3, "300 to 350": 2, "350 to 400": 1, "over 400": 4}, "percent_of_heat_by_branch": {"1": 14, "2": 43, "3": 24, "4": 3, "5": 2, "6": 2, "7 to 30": 13}, "modes_that_carry_the_most_heat": [{"branch": 3, "at": "q = (1/11, 0, 0)", "equivalent_wavevectors": 6, "frequency_cm-1": 52, "speed_km_per_s": 7.7, "lifetime_ps": 14, "percent_of_heat": 7.2}, {"branch": 2, "at": "q = (1/11, 0, 0)", "equivalent_wavevectors": 6, "frequency_cm-1": 29, "speed_km_per_s": 4.4, "lifetime_ps": 38, "percent_of_heat": 6.4}, {"branch": 2, "at": "q = (1/11, 0, 1/3)", "equivalent_wavevectors": 6, "frequency_cm-1": 45, "speed_km_per_s": 4.3, "lifetime_ps": 36, "percent_of_heat": 6.0}, {"branch": 2, "at": "q = (0, 1/11, 1/3)", "equivalent_wavevectors": 6, "frequency_cm-1": 45, "speed_km_per_s": 4.3, "lifetime_ps": 26, "percent_of_heat": 4.3}, {"branch": 3, "at": "q = (0, 0, 1/3)", "equivalent_wavevectors": 2, "frequency_cm-1": 53, "speed_km_per_s": 6.6, "lifetime_ps": 21, "percent_of_heat": 3.8}, {"branch": 2, "at": "q = (2/11, −1/11, 1/3)", "equivalent_wavevectors": 6, "frequency_cm-1": 60, "speed_km_per_s": 4.1, "lifetime_ps": 17, "percent_of_heat": 2.0}, {"branch": 3, "at": "q = (1/11, 0, 1/3)", "equivalent_wavevectors": 6, "frequency_cm-1": 73, "speed_km_per_s": 6.8, "lifetime_ps": 4.5, "percent_of_heat": 1.9}, {"branch": 1, "at": "q = (1/11, 0, 0)", "equivalent_wavevectors": 6, "frequency_cm-1": 24, "speed_km_per_s": 3.7, "lifetime_ps": 13, "percent_of_heat": 1.6}], "heat_capacity_weighted_anharmonic_linewidth_percent_of_frequency": 4.4, "cubic_forces_at_classical_thermal_displacements_percent_of_harmonic": 20, "four_phonon_percent_of_heat_carrying_phonons_scattering": 9, "tunnelling_percent_of_conductivity": 15}, "structure": {"cell": {"a": 5.335, "c": 14.124}, "sites": [["Mg", "6c", 0, 0, 0.1456], ["Zr", "6c", 0, 0, 0.3588], ["O", "18f", 0.0034, 0.3013, 0.251]], "relaxed_in": "r²SCAN", "starting_structure": "a calculated one from the Alexandria database"}, "ground_state": {"method": "r²SCAN", "program": "dft", "energy_above_hull_meV_per_atom": 70, "magnetic_order": "none"}, "notes_on_the_results": {"notes": ["The conductivity would be 8% higher without four-phonon scattering, and unchanged in the relaxation-time approximation.", "Our own correction for the longest sound waves, which phono3py's mesh samples poorly, gives 13% of the conductivity.", "The grains' walls are taken to scatter every phonon. The conductivity in grains includes 0.67 W/(m K) of tunnelling, which was calculated again with the walls' scattering added to the modes' widths. The values by axis within one grain include tunnelling.", "Tunnelling isn't calculated again for the mean values without four-phonon scattering and with one isotope of each element, but is held at 0.66 W/(m K).", "By the fitted force constants, the lowest optical mode at Γ is 176 cm⁻¹, moving the atoms mostly along c, with 92% of its kinetic energy on Zr; and the lowest mode of the waves that double the cell, at q = (0, 1/2, 1), is 100 cm⁻¹, moving the atoms mostly perpendicular to c, with 84% of its kinetic energy on Zr and 14% on O. A mode can be low because its atoms are heavy, so these shares needn't show which atom is held most loosely.", "At 600 K its phonons are strongly damped. Heat then also shifts their frequencies, which is left out, and can change the value by a third or more.", "A separate calculation of its harmonic spectrum, by frozen waves, found no imaginary mode at its own wavevectors.", "The remaining notes are on the crystal's structure and ground state.", "Another structure of this formula, one from Alexandria in space group R3c, lies 23 meV per atom below the crystal."]}, "run_times": {"this_property": ["Drawing of randomly displaced supercells: 2 s on 4 vCPUs (Intel Xeon).", "r²SCAN single point, 144 runs: from 9 s (30 atoms, 9 k-points) to 34 s (50 atoms, 9 k-points) on 4 vCPUs, summing to 36 min.", "r²SCAN single point, 2 runs (50 atoms, 12 k-points): 8 to 9 s each on 16 vCPUs (AMD EPYC).", "r²SCAN DFPT permittivity and Born charges with their ground state (10 atoms, 98 k-points, further k-points of its own for the field's response): 9 s on 16 vCPUs (AMD EPYC).", "phono3py and FourPhonon, phonon Boltzmann transport with three-phonon scattering and randomly sampled four-phonon processes, after a fit of force constants to given forces (10 atoms, 1,089 three-phonon q-points): 3.8 min on 16 vCPUs (AMD EPYC).", "Together these used 3.5 vCPU-hours."]}}